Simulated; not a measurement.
{"formula": "Ca2Pt4GaAl3", "space_group": "P-4m2", "property": "relaxed structure and formation energy", "method": {"name": "r²SCAN", "program": "our DFT code", "known_error": "On alloys and other crystals with few anions or none in our tests, it missed measured formation enthalpies by 0.05 eV per atom and volumes by 1.5% on average. Its competing phases and elements may have used any of our builds. Put on one zero, their energies agreed within 0.13 meV per atom in nine of ten, but about one magnetic run in fifty ended in another state."}, "notes": ["A learned potential took the relaxation's first steps, and DFT finished it. No distortion of lower symmetry was looked for, except any that an order of spins or orbitals brings, so the crystal may be unstable against one.", "The values with spin–orbit coupling rest on a further run, with no atom moved. All the others leave it out. In our tests on six compounds, our DFT code and VASP differed by 0.01 eV per atom on average in the coupling's effect on the formation energy.", "The hull is built from a list of measured and predicted phases of these elements, in the same method. Most of those were relaxed by a learned potential and then loosely by DFT, which in a few left the potential's cell as it was.", "In our tests the cohesive energies of 22 transition metals missed by 0.4 eV per atom on average, and a compound carries its elements' errors in proportion.", "The states at the Fermi level are averaged over about 0.1 eV.", "A label such as Pt1 counts that element's sites, in the structure's order.", "The formation energy is relative to fcc Ca, fcc Pt, α-Ga and fcc Al.", "Our list of phases has no other structure of this formula, so none was compared."], "caution": "Some of these results are doubtful; see the notes after them.", "values": {"formation_energy_eV_per_atom": -1.059, "energy_above_hull_meV_per_atom": 13, "cohesive_energy_eV_per_atom": 5.11, "band_gap_eV": 0.0, "states_at_fermi_level_per_eV_per_atom": 0.52, "unenhanced_sommerfeld_coefficient_mJ_per_K2_per_mol_of_atoms": 1.22, "density_g_per_cm3": 8.98, "volume_Å3_per_atom": 18.7, "magnetic_order": "none", "formation_energy_with_spin_orbit_eV_per_atom": -1.037, "band_gap_with_spin_orbit_eV": 0.0, "states_at_fermi_level_with_spin_orbit_per_eV_per_atom": 0.5, "dimensions_of_bonding": 3, "is_polar": false, "nearest_neighbours_Å": {"Pt–Al": 2.45, "Pt–Ga": 2.54, "Ca–Pt": 3.27}, "neighbours": {"Ca": "8 Pt (4 at 3.27 and 4 at 3.30 Å), 6 Al (4 at 3.28 and 2 at 3.34 Å) and 2 Ga at 3.34 Å", "Pt1 and Pt2": "4 Al at 2.49 Å, 4 Pt at 3.04 Å and 4 Ca at 3.30 Å [distorted cuboctahedron]", "Pt3": "3 Al (1 at 2.45 and 2 at 2.54 Å), 2 Ga at 2.54 Å and 4 Ca at 3.27 Å", "Ga": "4 Pt at 2.54 Å, 4 Al at 3.04 Å and 4 Ca at 3.34 Å [distorted cuboctahedron]", "Al1": "4 Pt at 2.54 Å, 4 Ga at 3.04 Å and 4 Ca at 3.34 Å [distorted cuboctahedron]", "Al2": "5 Pt (1 at 2.45 and 4 at 2.49 Å) and 4 Ca at 3.28 Å"}, "shortest_distances_of_other_pairs_Å": {"Al–Al": 3.95}, "lowest_mixture_of_other_formulas": [{"formula": "CaPt2Al2", "space_group": "I4/mmm", "share_of_atoms": 0.5, "formation_energy_eV_per_atom": -1.108, "structure_is_from": "OQMD"}, {"formula": "CaPtGa", "space_group": "Pnma", "share_of_atoms": 0.3, "formation_energy_eV_per_atom": -0.989, "structure_is_from": "the Materials Project"}, {"formula": "PtAl", "space_group": "P2_13", "share_of_atoms": 0.2, "formation_energy_eV_per_atom": -1.11, "structure_is_from": "the Materials Project"}], "energy_above_that_mixture_meV_per_atom": 13}, "structure": {"cell": {"a": 4.297, "c": 10.127}, "sites": [["Ca", "2g", 0, 0.5, 0.2475], ["Pt", "1a", 0, 0, 0], ["Pt", "1b", 0.5, 0.5, 0], ["Pt", "2g", 0, 0.5, 0.633], ["Ga", "1c", 0.5, 0.5, 0.5], ["Al", "1d", 0, 0, 0.5], ["Al", "2g", 0, 0.5, 0.875]], "relaxed_in": "r²SCAN", "before_relaxation": {"source": "a calculated one from the Alexandria database", "space_group": "P-4m2", "cell": {"a": 4.363, "c": 10.068}, "sites": [["Ca", "2g", 0, 0.5, 0.2451], ["Pt", "1a", 0, 0, 0], ["Pt", "1b", 0.5, 0.5, 0], ["Pt", "2g", 0, 0.5, 0.6324], ["Ga", "1c", 0.5, 0.5, 0.5], ["Al", "1d", 0, 0, 0.5], ["Al", "2g", 0, 0.5, 0.8769]]}}, "notes_on_the_results": {"notes": ["In a separate calculation of its elastic constants at 0 K, a strain lowered the structure's energy, so it came out mechanically unstable. These values are for it undistorted.", "No lower state came from starting with parallel or opposed spins. The first, coarse run had moments, which died in the relaxation."]}, "run_times": {"relaxation_and_ground_state": ["The learned potential PET-MAD, first guess at the structure, which DFT may not use (10 atoms): 13 s on 4 vCPUs (Intel Xeon).", "Our DFT code, r²SCAN single point, 9 runs (10 atoms): from 9 s (192 k-points, light settings) to 23 s (192 k-points, spin-polarised, light settings) on 4 vCPUs, summing to 2.6 min.", "Our DFT code, r²SCAN single point, 3 runs (20 atoms, spin-polarised, light settings): from 19 s (98 k-points) to 32 s (128 k-points) on 16 vCPUs (AMD EPYC), summing to 76 s.", "Our DFT code, r²SCAN relaxation, 3 runs (10 atoms): from 19 s (486 k-points, 5 steps) to 31 s (196 k-points, spin-polarised, 8 steps) on 16 vCPUs (AMD EPYC), summing to 76 s.", "Our DFT code, r²SCAN single point with band energies (10 atoms, 256 k-points, bands at 126 k-points): 15 s on 16 vCPUs (AMD EPYC).", "Our DFT code, r²SCAN single point with density of states (10 atoms, 147 k-points, 1,176-point k-mesh for the density of states): 24 s on 4 vCPUs (AMD EPYC).", "Our DFT code, r²SCAN+SOC single point with density of states (10 atoms, 147 k-points, 1,176-point k-mesh for the density of states): 67 s on 16 vCPUs (Intel Xeon).", "Together these used 75 vCPU-minutes."]}}